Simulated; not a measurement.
{"material": "HfO2 with uncompensated vacancies on 1.56% of the O sites, as a (001) film at -2% biaxial strain", "series": ["HfO2 with n uncompensated anion vacancies, in a cell of 32 formula units, as a (001) film at -2% strain: the number n changes", "Fluorite oxides with 1 uncompensated anion vacancy, in a cell of 32 formula units, as a (001) film at -2% strain: the host changes", "HfO2 with 1 uncompensated anion vacancy, in a cell of 32 formula units, as a (001) film: the strain changes"], "method": "Plane-wave PAW DFT in our DFT code, with static nuclei, in a neutral periodic cell of 32 formula units, Hf32O63. Structures were searched with the learned potential PET-MAD, which also proposed the steps, and relaxed on r²SCAN+rVV10's forces at the k-point (¼, ¼, ¼). Values in r²SCAN, PBEsol and LDA are each relaxed again in that functional, on its own lattice, and HSE06's are single points on the r²SCAN+rVV10 structures. Energies, gaps and charges are taken on four k-points that include Γ, after a search for lower electronic states, which also tries spin in the main method, and in the others if the gap is narrow. A gap is between the last filled and the first empty level there, a defect's included. The smooth cutoff is centred at 570 eV, or 510 eV in HSE06. The film is a bulk cell with no surfaces, whose plane is held at this strain from the same composition's stress-free polar phase (positive is tensile). It can stretch and shear out of that plane. The polar phase's long axis is a, its polar and spacer layers alternate along b, and its polar axis is c. Space groups are those of the pure oxides. The starting state was tested for a plateau by relaxing its atoms further, towards 0.001 eV/Å, and then its cell if they moved, and any fall of over 0.5 meV per formula unit was kept. The reversed states and any minimum on a route weren't tested so. Coordinations are Hoppe's effective ones, with their weighted bond lengths. The dopants' and vacancies' sites aren't searched again in the reversed state, so it can differ in energy. Uniform reversal is a climbing elastic band on which the rows of anions along c are held in step, as is the ions' net shift along a and b. The atoms are otherwise free. A barrier is its top over the starting state. That top wasn't tested for a second unstable direction, so a lower way may lie beside it. The polarisation is half the charge that a reversal moves along c, by Berry phases. Those phases, and the images' and the reversed state's energies, are at (¼, ¼, ¼). The steepest slope is the field along c at which the band's own path would run downhill throughout. Nothing is relaxed in a field, so it only estimates the intrinsic coercive field. Real films switch by nuclei and moving walls, at lower fields. The free path holds no atoms, and its barrier depends on the cell's size. It was searched with PET-MAD, on which its way between the saddles rests. The other methods have only the saddle that is highest in the main one. PET-MAD would relax an uncompensated vacancy as a charged one, so it searched with those filled, and DFT refined the summits with them empty. So a path that begins at such a vacancy wasn't looked for.", "known_errors": ["The checks against measurements give mean differences, for r²SCAN+rVV10 unless another method is named. Our marks were set beforehand. A value's is in brackets, and changes between compositions or stresses have to be within 50% of their size, with 80% going the right way.", "The polarisation by the tetragonal route, against spontaneous ones inferred from Y-doped HfO2 films: 12% off on 3 values (mark 20%). This met our marks.", "That polarisation, against √3 times the remanent one of (111) HfO2 films with Ce, Y or Zr: 2.1 times as large on 5 values (mark 20%); the changes are 46% off; 2 of 2 go the right way. This missed our marks. A remanent value counts only the part of a film that is polar and switches.", "The steepest slope of a uniform reversal's energy against its polarisation, on the route where it's least, against the coercive fields along c of (111) HfO2 films with Ce, Y or Zr: 7.7 times as large on 5 values (mark 50%). This missed our marks. Films switch by nuclei and moving walls.", "Barriers have no measured values. Other dopants weren't checked, nor the effects of vacancies or strain.", "VASP's r²SCAN+rVV10 differs by 4% on 22 barriers (of 74 meV per formula unit on average).", "In undoped crystals, on 24 barriers (of 106 meV per formula unit on average), the differences from the RPA are 5% for r²SCAN+rVV10, 7% for r²SCAN, 5% for PBEsol, 9% for LDA and 12% for HSE06.", "The free path is searched twice, the second time harder, and the lower sound one is kept. ", "Our DFT code warns that the Berry phases' mesh is coarse, but 2×2×4 k-points changed 15 polarisations by 0.3% at most.", "Another quasi-random arrangement of the dopants changed 48 uniform barriers by 11% on average, and 37 meV per formula unit at most."], "starting_state": {"r²SCAN+rVV10": {"a_b_c_A": [5.125, 4.916, 5.103], "volume_per_cation_site_A3": 32.15, "by_element": {"Hf": {"coordination": 6.7, "bond_A": 2.114, "bader_charge_e": 2.69}, "O": {"coordination": 3.4, "bond_A": 2.112, "bader_charge_e": -1.36}}, "mean_anion_shifts_from_fluorite_A": {"tetragonal_along_a": 0.345, "polar_along_c": 0.306, "antipolar_along_c": 0.306}, "mean_stress_in_the_plane_GPa": -10.5}, "gap_eV": {"r²SCAN+rVV10": 2.17, "HSE06": 2.84}}, "uniform_reversal": {"by the tetragonal structure": {"motion": "The threefold oxygens go back through their fluorite sites, and the same layers end polar.", "barrier_meV_per_formula_unit": {"r²SCAN+rVV10": 86.3, "r²SCAN": 85.2, "PBEsol": 79.5, "LDA": 77.2, "HSE06": 77.9}, "polarisation_uC_per_cm2": {"r²SCAN+rVV10": 60.6, "r²SCAN": 59.0, "PBEsol": 60.8, "LDA": 62.7}, "steepest_slope_as_a_field_there_and_back_MV_per_cm": {"r²SCAN+rVV10": [20.4, 20.3], "r²SCAN": [19.8, 19.9], "PBEsol": [18.8, 18.5], "LDA": [19.4, 19.4]}, "reversed_state's_energy_meV_per_formula_unit": {"r²SCAN+rVV10": 0.0, "r²SCAN": 0.0, "PBEsol": 0.1, "LDA": 0.1}, "r²SCAN+rVV10": {"tetragonal_minimum": "yes", "anions'_mean_travel_against_the_cations_A": 0.612, "effective_charge_of_an_anion_over_that_travel_e": -2.02, "images": {"charge_switched_uC_per_cm2": [0.0, 6.9, 14.6, 23.6, 35.0, 46.5, 60.5, 74.4, 86.1, 97.6, 106.7, 114.2, 121.1], "energy_meV_per_formula_unit": [0.0, 10.4, 39.4, 71.8, 86.4, 79.6, 72.9, 79.8, 86.4, 71.8, 39.1, 10.6, 0.0], "largest_force_left_eV_per_A": 0.06}}, "top": {"r²SCAN+rVV10": {"a_b_c_A": [5.125, 4.916, 5.11], "angles_deg": [89.9, 89.9, 90.0], "volume_per_cation_site_A3": 32.19, "by_element": {"Hf": {"coordination": 6.5, "bond_A": 2.114, "bader_charge_e": 2.69}, "O": {"coordination": 3.3, "bond_A": 2.113, "bader_charge_e": -1.37}}, "mean_anion_shifts_from_fluorite_A": {"tetragonal_along_a": 0.271, "polar_along_c": -0.116, "antipolar_along_c": -0.078}, "mean_stress_in_the_plane_GPa": -10.6}, "gap_eV": {"r²SCAN+rVV10": 1.98, "HSE06": 2.66}}}, "with the layers changing roles": {"motion": "The spacer layers turn polar as the polar ones turn into spacers. Halfway is the Pbcn structure, or the tetragonal one where the antipolar shift vanishes.", "barrier_meV_per_formula_unit": {"r²SCAN+rVV10": 86.8, "r²SCAN": 85.8, "PBEsol": 80.0, "LDA": 77.6, "HSE06": 78.3}, "polarisation_uC_per_cm2": {"r²SCAN+rVV10": 60.6, "r²SCAN": 59.0, "PBEsol": 60.8, "LDA": 62.7}, "steepest_slope_as_a_field_there_and_back_MV_per_cm": {"r²SCAN+rVV10": [20.6, 18.9], "r²SCAN": [20.2, 18.3], "PBEsol": [19.8, 17.6], "LDA": [19.5, 18.0]}, "reversed_state's_energy_meV_per_formula_unit": {"r²SCAN+rVV10": 6.3, "r²SCAN": 6.5, "PBEsol": 5.9, "LDA": 5.3}, "antipolar_shift_near_halfway_A": {"r²SCAN+rVV10": 0.0, "r²SCAN": 0.01, "PBEsol": 0.0, "LDA": 0.02}, "r²SCAN+rVV10": {"anions'_mean_travel_against_the_cations_A": 0.601, "effective_charge_of_an_anion_over_that_travel_e": -2.05, "images": {"charge_switched_uC_per_cm2": [0.0, 8.5, 16.4, 24.8, 35.0, 58.6, 85.7, 88.0, 91.8, 97.6, 104.5, 112.2, 121.1], "energy_meV_per_formula_unit": [0.0, 15.3, 47.1, 75.2, 86.9, 73.9, 86.1, 85.9, 83.0, 72.5, 50.3, 22.1, 6.3], "largest_force_left_eV_per_A": 0.06}}, "top": {"r²SCAN+rVV10": {"a_b_c_A": [5.125, 4.916, 5.11], "angles_deg": [89.9, 90.1, 90.0], "volume_per_cation_site_A3": 32.19, "by_element": {"Hf": {"coordination": 6.4, "bond_A": 2.113, "bader_charge_e": 2.69}, "O": {"coordination": 3.3, "bond_A": 2.113, "bader_charge_e": -1.37}}, "mean_anion_shifts_from_fluorite_A": {"tetragonal_along_a": 0.272, "polar_along_c": 0.117, "antipolar_along_c": 0.078}, "mean_stress_in_the_plane_GPa": -10.7}, "gap_eV": {"r²SCAN+rVV10": 2.0, "HSE06": 2.67}}}, "across the cation planes": {"motion": "The threefold oxygens go on through a plane of cations, by the Pbcm structure. That moves charge the opposite way to the other two routes.", "barrier_meV_per_formula_unit": {"r²SCAN+rVV10": 138.5, "r²SCAN": 150.8, "PBEsol": 137.2, "LDA": 134.7, "HSE06": 159.6}, "polarisation_uC_per_cm2": {"r²SCAN+rVV10": 66.6, "r²SCAN": 67.5, "PBEsol": 66.4, "LDA": 66.6}, "steepest_slope_as_a_field_there_and_back_MV_per_cm": {"r²SCAN+rVV10": [20.9, 21.2], "r²SCAN": [22.2, 22.2], "PBEsol": [21.7, 21.9], "LDA": [22.4, 22.5]}, "reversed_state's_energy_meV_per_formula_unit": {"r²SCAN+rVV10": 0.0, "r²SCAN": 0.0, "PBEsol": 0.1, "LDA": 0.1}, "r²SCAN+rVV10": {"anions'_mean_travel_against_the_cations_A": 0.684, "effective_charge_of_an_anion_over_that_travel_e": -1.98, "images": {"charge_switched_uC_per_cm2": [0.0, 8.3, 20.2, 35.1, 52.1, 64.2, 66.8, 68.8, 81.1, 98.0, 113.0, 125.1, 133.2], "energy_meV_per_formula_unit": [0.0, 11.7, 52.9, 111.5, 138.0, 128.7, 124.9, 128.7, 138.6, 112.5, 52.9, 11.1, 0.0], "largest_force_left_eV_per_A": 0.08}}, "top": {"r²SCAN+rVV10": {"a_b_c_A": [5.125, 4.916, 5.046], "angles_deg": [90.1, 90.0, 90.0], "volume_per_cation_site_A3": 31.79, "by_element": {"Hf": {"coordination": 6.2, "bond_A": 2.108, "bader_charge_e": 2.68}, "O": {"coordination": 3.2, "bond_A": 2.1, "bader_charge_e": -1.36}}, "mean_anion_shifts_from_fluorite_A": {"tetragonal_along_a": 0.393, "polar_along_c": 0.71, "antipolar_along_c": 0.702}, "bader_electrons_in_basins_with_no_nucleus": 0.2, "mean_stress_in_the_plane_GPa": -6.4}, "gap_eV": {"r²SCAN+rVV10": 2.5, "HSE06": 3.18}}}}, "easiest_uniform_route": {"r²SCAN+rVV10": "by the tetragonal structure or with the layers changing roles (within 2 meV)", "r²SCAN": "by the tetragonal structure or with the layers changing roles (within 2 meV)", "PBEsol": "by the tetragonal structure or with the layers changing roles (within 2 meV)", "LDA": "by the tetragonal structure or with the layers changing roles (within 2 meV)", "HSE06": "by the tetragonal structure or with the layers changing roles (within 2 meV)"}, "lowest_free_path_found": {"search": "PET-MAD relaxed 14 paths, towards 3 reversed states. The one that was kept, by its r²SCAN+rVV10 top, began as the route across the cation planes, taken by single rows of oxygen. It has 8 high summits in PET-MAD, of which r²SCAN+rVV10 refined 4.", "barrier_meV_per_formula_unit": {"r²SCAN+rVV10": 34.3, "r²SCAN": 34.0, "PBEsol": 31.6, "LDA": 34.7, "HSE06": 36.2}, "PET-MAD": {"deepest_well_on_the_way_under_both_polar_states_meV_per_formula_unit": 31}, "r²SCAN+rVV10": {"barrier_eV_per_cell": 1.1, "barrier_over_the_lowest_uniform_one": 0.4, "rows_of_oxygen_at_the_top": {"under a fifth of the way": 0, "on their way": 4, "over four fifths of the way": 4}}, "top": {"r²SCAN+rVV10": {"a_b_c_A": [5.125, 4.916, 5.123], "angles_deg": [87.6, 90.0, 90.0], "volume_per_cation_site_A3": 32.25, "by_element": {"Hf": {"coordination": 6.5, "bond_A": 2.109, "bader_charge_e": 2.68}, "O": {"coordination": 3.4, "bond_A": 2.106, "bader_charge_e": -1.36}}, "mean_anion_shifts_from_fluorite_A": {"tetragonal_along_a": 0.319, "polar_along_c": 0.871, "antipolar_along_c": 0.862}, "mean_stress_in_the_plane_GPa": -9.7}, "gap_eV": {"r²SCAN+rVV10": 2.17, "HSE06": 2.83}}}, "changes": {"from": "HfO2 with uncompensated vacancies on 1.56% of the O sites, as a (001) film at 0% biaxial strain", "the barrier to uniform reversal by the tetragonal structure, in meV per formula unit": {"r²SCAN+rVV10": 0.4, "PBEsol": -1.8, "LDA": -4.4, "HSE06": -2.2, "methods_agree_on_the_sign": "too close to tell among these, but there is no value in r²SCAN", "note": "The other case's record lists a doubt on this."}, "the barrier to uniform reversal with the layers changing roles, in meV per formula unit": {"r²SCAN+rVV10": 0.3, "HSE06": -2.5, "methods_agree_on_the_sign": "too close to tell among these, but there is no value in r²SCAN and PBEsol", "note": "The other case's record lists a doubt on this."}, "the barrier to uniform reversal across the cation planes, in meV per formula unit": {"r²SCAN+rVV10": -21.8, "r²SCAN": -25.3, "PBEsol": -23.7, "LDA": -19.0, "HSE06": -33.8, "methods_agree_on_the_sign": "yes"}, "the barrier on the lowest free path found, in meV per formula unit": {"r²SCAN+rVV10": -3.6, "r²SCAN": -4.7, "PBEsol": -2.9, "LDA": -1.4, "HSE06": -4.9, "methods_agree_on_the_sign": "too close to tell"}, "the polarisation that reverses by the tetragonal structure, in μC/cm²": {"r²SCAN+rVV10": 6.0, "r²SCAN": 6.3, "PBEsol": 5.7, "LDA": 5.1, "methods_agree_on_the_sign": "yes"}, "the polarisation that reverses across the cation planes, in μC/cm²": {"r²SCAN+rVV10": -0.9, "r²SCAN": -1.3, "PBEsol": -0.7, "LDA": 0.0, "methods_agree_on_the_sign": "too close to tell"}}, "r²SCAN+rVV10_structure_at_the_top_by_the_tetragonal_structure": {"cell_A": [[10.25, 0.0, 0.0], [0.0, 9.833, 0.0], [0.01, 0.022, 10.22]], "fractional_positions": {"Hf": "0.9937 0.9983 0.0233; 0.9930 0.0031 0.5275; 0.0045 0.2483 0.2774; 0.0073 0.2474 0.7789; 0.9950 0.5013 0.0268; 0.9943 0.5034 0.5282; 0.0074 0.7484 0.2778; 0.0075 0.7447 0.7762; 0.2499 0.0054 0.2710; 0.2575 0.0050 0.7796; 0.2409 0.2407 0.0347; 0.2436 0.2472 0.5262; 0.2573 0.5029 0.2777; 0.2570 0.5015 0.7785; 0.2466 0.7485 0.0273; 0.2448 0.7488 0.5269; 0.4957 0.0020 0.0279; 0.4920 0.0031 0.5272; 0.5056 0.2461 0.2781; 0.5065 0.2468 0.7781; 0.4942 0.5011 0.0278; 0.4931 0.5026 0.5276; 0.5052 0.7487 0.2780; 0.5050 0.7474 0.7777; 0.7580 0.0009 0.2769; 0.7550 0.0021 0.7763; 0.7463 0.2472 0.0268; 0.7440 0.2481 0.5279; 0.7568 0.5032 0.2789; 0.7547 0.5023 0.7773; 0.7441 0.7452 0.0267; 0.7427 0.7471 0.5275", "O": "0.1034 0.1132 0.3930; 0.1445 0.1149 0.6488; 0.1067 0.1181 0.9040; 0.0920 0.3557 0.1300; 0.1566 0.3629 0.3830; 0.0908 0.3610 0.6328; 0.1593 0.3614 0.8833; 0.1452 0.6182 0.1481; 0.1053 0.6159 0.3982; 0.1450 0.6158 0.6489; 0.1060 0.6161 0.8991; 0.0992 0.8752 0.1409; 0.1590 0.8613 0.3827; 0.0903 0.8606 0.6311; 0.1553 0.8646 0.8854; 0.3918 0.1319 0.1483; 0.3530 0.1321 0.3975; 0.3940 0.1345 0.6487; 0.3564 0.1363 0.8990; 0.3414 0.3868 0.1324; 0.4074 0.3862 0.3832; 0.3401 0.3884 0.6305; 0.4125 0.3934 0.8772; 0.3959 0.6326 0.1489; 0.3553 0.6321 0.3989; 0.3953 0.6340 0.6484; 0.3547 0.6357 0.8987; 0.3461 0.8849 0.1361; 0.4071 0.8849 0.3872; 0.3412 0.8872 0.6374; 0.4064 0.8876 0.8860; 0.6473 0.1156 0.1483; 0.6044 0.1152 0.3984; 0.6443 0.1173 0.6488; 0.6059 0.1158 0.8987; 0.5917 0.3600 0.1328; 0.6568 0.3622 0.3835; 0.5922 0.3637 0.6345; 0.6589 0.3617 0.8850; 0.6459 0.6142 0.1480; 0.6052 0.6162 0.3987; 0.6440 0.6169 0.6494; 0.6051 0.6165 0.8987; 0.5945 0.8621 0.1338; 0.6585 0.8619 0.3824; 0.5914 0.8635 0.6339; 0.6565 0.8627 0.8844; 0.9031 0.1289 0.1483; 0.8536 0.1344 0.3983; 0.8951 0.1347 0.6491; 0.8557 0.1304 0.8987; 0.8438 0.3835 0.1375; 0.9069 0.3885 0.3859; 0.8418 0.3881 0.6345; 0.9068 0.3840 0.8863; 0.8969 0.6313 0.1487; 0.8557 0.6357 0.3982; 0.8937 0.6345 0.6485; 0.8560 0.6303 0.8991; 0.8450 0.8832 0.1332; 0.9091 0.8890 0.3818; 0.8402 0.8897 0.6299; 0.9059 0.8838 0.8807"}}, "run_times": ["tighter r²SCAN+rVV10 relaxations of the phases in our DFT code, 7 runs (95 atoms): 54 to 476 s each on 8 vCPUs (AMD EPYC, Intel Xeon).", "one route's r²SCAN+rVV10 relaxations and elastic bands in our DFT code, with starts and steps from PET-MAD, 3 runs (95 atoms): 1,915 to 4,858 s each on 8 vCPUs (AMD EPYC, Intel Xeon).", "a search for paths with PET-MAD, and its r²SCAN+rVV10 saddles in our DFT code, 2 runs (95 atoms): 875 to 1,066 s each on 16 vCPUs (AMD EPYC, Intel Xeon).", "r²SCAN+rVV10 single points in our DFT code, with a search for lower electronic states and Bader charges (95 atoms): 7,746 s on 8 vCPUs (Intel Xeon).", "the phases, bands and saddle relaxed again in r²SCAN, in our DFT code, with steps from PET-MAD (95 atoms): 3,000 s on 8 vCPUs (AMD EPYC).", "tighter r²SCAN relaxations of the phases in our DFT code (95 atoms): 1,067 s on 8 vCPUs (Intel Xeon).", "r²SCAN single points in our DFT code, with a search for lower electronic states (95 atoms): 1,645 s on 8 vCPUs (Intel Xeon).", "the phases, bands and saddle relaxed again in PBEsol, in our DFT code, with steps from PET-MAD (95 atoms): 1,827 s on 8 vCPUs (AMD EPYC).", "tighter PBEsol relaxations of the phases in our DFT code (95 atoms): 441 s on 8 vCPUs (Intel Xeon).", "PBEsol single points in our DFT code, with a search for lower electronic states (95 atoms): 412 s on 8 vCPUs (Intel Xeon).", "the phases, bands and saddle relaxed again in LDA, in our DFT code, with steps from PET-MAD (95 atoms): 2,460 s on 8 vCPUs (AMD EPYC).", "tighter LDA relaxations of the phases in our DFT code (95 atoms): 405 s on 8 vCPUs (Intel Xeon).", "LDA single points in our DFT code, with a search for lower electronic states (95 atoms): 178 s on 8 vCPUs (AMD EPYC).", "HSE06 single points in our DFT code, with a search for lower electronic states (95 atoms): 4,083 s on 16 vCPUs (Intel Xeon).", "r²SCAN+rVV10 single points in our DFT code, with a search for lower electronic states and Berry phases (95 atoms): 3,659 s on 8 vCPUs (Intel Xeon).", "r²SCAN single points in our DFT code, with a search for lower electronic states and Berry phases (95 atoms): 6,574 s on 8 vCPUs (Intel Xeon).", "PBEsol single points in our DFT code, with a search for lower electronic states and Berry phases (95 atoms): 513 s on 8 vCPUs (AMD EPYC).", "LDA single points in our DFT code, with a search for lower electronic states and Berry phases (95 atoms): 604 s on 8 vCPUs (AMD EPYC)."]}